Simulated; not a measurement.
{"material": "amorphous SiO₂/largely crystalline HfO₂ with an oxide layer of 50% Ga and 50% Sc", "family": "dipole layers between amorphous silica and largely crystalline hafnia", "design": {"dopant": "Ga", "codopant": "Sc", "share": 50}, "added_cations_1e14_per_cm2": {"Ga": 3.63, "Sc": 3.63}, "method": "Learned potentials made this structure. NEP89 quenched the two films, and PET-MAD relaxed them, and then, with every mass set to 25 u, melted the middle of the stack at 5000 K, held it at 3200 K for 4.5 ps, cooled it to 1400 K in 9 ps and then to 100 K, and relaxed it. r²SCAN at 500 eV (PAW, Γ point, dipole correction) then relaxed it for up to 12 steps, towards 0.12 eV/Å. Atoms tagged 0 stayed where the potentials put them, and those tagged 2 moved as one body. The undoped stacks' and crystalline oxides' values were calculated beforehand in the DFT code, with the same PAW files. A threshold shift is the vacuum step of a blank, which is the same stack with a layer of HfO₂, less this stack's.", "check_against_measurements": "This method missed its check: for six elements, differences between mean shifts were 0.32 V off, where 0.25 was allowed and predicting no change gives 0.44. That supports a large change's direction, and not its size. The other quantities are unchecked. No measured shift was compared for Ga. Measured with Sc alone, in other stacks: −0.05 V for a whole film of its oxide, with fixed charge taken out (Adachi et al., ECS Transactions 11(4), 157, 2007).", "limits": "There is no silicon channel, gate metal or fixed charge, and the layer was put at the interface by hand. The potentials have no explicit long-range electrostatics. PET-MAD's energies favour large dipoles more than r²SCAN's do, so it probably exaggerates differences between layers. The slab's free faces can set its gap. The melt's height is fixed by an assumed volume for each oxide, which the added thickness mostly repeats.", "note": "This is one small glass. Its step scatters from glass to glass by 0.6 to 1.2 V, depending on the layer, so only the mean of many is a prediction. A state's shares are as the DFT code divides it among the atoms, and another division would give other shares.", "zero_of_the_shifts": "The blank only adds HfO₂ to HfO₂, which should shift nothing, yet its vacuum step lies 0.26 ± 0.05 V from that of the stack with no layer, for an unknown cause. So the zero of these shifts is unsure by about that much, and those from the blank were mostly more negative than the measured ones. This layer's mean shift is negative from the blank and positive from the stack with no layer, so the calculation doesn't show which way it moves a threshold.", "threshold_shift_of_all_cells_V": {"mean": -0.052, "standard_error": 0.061, "cells": 126, "mean_from_the_stack_with_no_layer": 0.207}, "r2SCAN": {"vacuum_step_hafnia_less_silica_eV": -1.68, "slab_gap_eV": 4.004, "highest_filled_state_shares": {"Si": 0.01, "O": 0.95, "Hf": 0.02, "Sc": 0.01, "Ga": 0.01}, "lowest_empty_state_shares": {"Si": 0.0, "O": 0.43, "Hf": 0.57, "Sc": 0.0, "Ga": 0.0}, "threshold_shift_V": -0.099, "largest_force_left_eV_per_angstrom": 0.207, "dopants": {"Ga": {"effective_coordination_number": 3.84, "oxygen_bond_angstrom": 1.844, "share_of_its_oxygens_on_Si": 0.36, "share_of_its_oxygens_on_Hf": 0.43}, "Sc": {"effective_coordination_number": 5.26, "oxygen_bond_angstrom": 2.095, "share_of_its_oxygens_on_Si": 0.21, "share_of_its_oxygens_on_Hf": 0.63}}, "Si_O_Si_bridges": 42, "oxygens_on_one_Si": 12, "O_O_bonds": 0}, "structure_from_the_learned_potentials": {"cell_angstrom": [10.5, 10.5, 28.0], "elements": "Si O O Si O O O O O O O O O O Si O O O O Si O Si O Si O O O Si O O Si O Si Si O O O O O Si O O Si Si Si Si Si O O O O O O Si Si O O O Si Si Si Si O O O O O O Si Si O O O O O Hf O O Hf Hf O O O Hf Hf O Hf O Hf O O Hf O O O O O O O O O O Hf Hf O Hf O Hf Hf Hf O O Hf O O O O O O O O Hf O O O O O O Hf O O Hf O Hf Hf O Hf O Hf Hf Hf O O O O O Sc Sc Ga O Sc O O Ga Sc Ga Ga O O O O O O O", "tags": "01100000110010110111111101010010011001101110101111100110110000110000011012222112121222122211122222122121112111112111221112112121122211112221212211111111111111111111", "positions_angstrom": [[5.218, 5.362, 7.779], [1.14, 5.876, 11.37], [8.332, 3.834, 9.167], [4.324, 3.213, 5.89], [1.137, 1.319, 5.706], [6.629, 0.207, 5.908], [0.399, 10.289, 7.86], [4.559, 6.758, 7.22], [0.447, 4.595, 9.148], [0.405, 1.626, 12.829], [2.836, 3.386, 5.248], [2.194, 7.564, 6.436], [0.896, 8.034, 9.618], [7.838, 1.337, 8.026], [1.032, 3.101, 9.02], [9.344, 6.313, 9.837], [4.456, 1.588, 6.019], [9.148, 9.276, 9.682], [6.186, 6.098, 11.476], [9.646, 0.749, 13.333], [5.27, 5.479, 9.33], [4.507, 9.686, 9.272], [3.836, 10.415, 10.559], [5.317, 9.578, 15.73], [0.028, 6.51, 5.287], [9.109, 10.344, 12.103], [10.154, 7.907, 7.441], [0.177, 6.929, 10.564], [5.563, 3.87, 5.014], [4.366, 4.037, 7.313], [1.82, 2.275, 13.23], [4.326, 9.26, 6.067], [7.028, 4.199, 5.716], [9.409, 4.992, 8.886], [10.05, 7.89, 11.779], [3.38, 8.829, 8.432], [7.637, 2.713, 5.924], [5.546, 8.534, 9.9], [3.037, 1.735, 12.356], [1.472, 2.885, 5.984], [3.65, 5.162, 11.319], [7.484, 8.339, 11.611], [5.982, 7.825, 11.3], [0.607, 7.782, 6.118], [2.171, 4.538, 11.382], [0.201, 0.11, 6.239], [8.899, 9.015, 11.276], [5.696, 3.441, 11.04], [8.423, 1.706, 13.861], [6.52, 2.777, 16.12], [2.975, 9.869, 13.18], [1.792, 2.91, 7.576], [9.182, 0.542, 5.927], [5.18, 4.888, 10.814], [8.553, 2.183, 9.283], [9.522, 5.233, 7.337], [5.411, 0.673, 12.521], [2.033, 3.292, 10.32], [10.381, 8.952, 8.673], [7.81, 1.194, 6.424], [5.103, 0.162, 6.46], [3.623, 8.076, 7.006], [10.242, 2.104, 9.177], [7.944, 1.74, 10.672], [5.194, 0.178, 8.068], [0.514, 9.245, 5.403], [6.644, 5.122, 7.011], [0.252, 3.848, 5.511], [9.777, 5.136, 5.75], [3.873, 0.319, 12.196], [1.844, 3.922, 12.88], [8.309, 4.967, 5.028], [10.076, 2.116, 18.809], [5.599, 8.572, 21.161], [5.6, 5.854, 20.977], [2.102, 7.108, 22.559], [2.101, 5.854, 20.977], [7.491, 9.698, 19.402], [9.214, 4.139, 18.388], [5.597, 1.852, 22.55], [9.421, 7.536, 15.106], [3.847, 0.56, 22.915], [4.258, 0.31, 15.591], [7.348, 9.69, 21.447], [0.349, 4.445, 21.465], [2.096, 3.328, 21.168], [1.501, 2.254, 19.081], [7.345, 3.0, 22.984], [9.096, 1.853, 22.553], [9.098, 3.331, 21.172], [7.202, 1.585, 18.649], [3.252, 1.759, 16.524], [4.587, 1.766, 18.12], [7.348, 8.254, 22.981], [2.092, 0.604, 20.964], [9.103, 5.859, 20.983], [9.095, 0.606, 20.964], [2.101, 8.575, 21.16], [8.67, 0.67, 16.598], [0.346, 2.999, 22.986], [5.597, 0.602, 20.963], [7.389, 4.308, 19.269], [3.848, 4.442, 21.457], [2.095, 9.14, 18.491], [0.595, 4.396, 19.376], [5.399, 6.237, 18.858], [3.85, 8.256, 22.98], [2.251, 5.69, 18.76], [8.613, 9.348, 15.602], [8.942, 0.407, 18.608], [4.019, 3.472, 15.875], [3.94, 4.659, 19.363], [5.6, 7.106, 22.56], [6.592, 3.763, 13.531], [0.969, 7.374, 18.623], [3.836, 9.814, 19.373], [7.345, 0.558, 22.92], [3.852, 5.811, 22.932], [5.708, 5.163, 17.251], [9.164, 8.862, 17.499], [4.895, 8.03, 12.444], [3.85, 9.691, 21.443], [6.469, 6.29, 14.409], [2.03, 0.719, 17.895], [7.35, 5.811, 22.937], [2.202, 5.86, 16.774], [9.1, 8.577, 21.169], [9.488, 6.052, 17.815], [9.008, 7.568, 19.01], [5.599, 3.327, 21.165], [0.357, 5.812, 22.94], [2.095, 1.852, 22.552], [3.648, 7.228, 18.731], [5.654, 0.179, 18.832], [2.377, 4.573, 15.237], [9.075, 3.524, 16.598], [0.35, 9.693, 21.445], [0.344, 0.558, 22.92], [9.102, 7.11, 22.565], [10.35, 6.559, 13.663], [7.348, 4.445, 21.462], [1.858, 8.874, 16.513], [3.846, 3.0, 22.981], [0.354, 8.256, 22.979], [3.869, 5.53, 14.353], [0.255, 9.806, 19.346], [6.053, 3.197, 18.009], [0.595, 7.09, 16.447], [2.58, 8.944, 14.701], [8.997, 5.509, 12.701], [5.665, 4.452, 15.254], [1.97, 2.372, 14.852], [1.529, 7.532, 14.291], [4.859, 7.042, 13.972], [6.694, 2.139, 12.199], [7.281, 5.37, 13.021], [8.196, 2.234, 15.663], [4.35, 8.322, 15.213], [2.09, 3.29, 17.567], [5.694, 9.438, 17.292], [7.153, 7.142, 19.027], [6.742, 9.53, 14.958], [0.471, 5.26, 14.993], [10.024, 10.182, 14.478]]}, "structure_after_r2SCAN": {"cell_angstrom": [10.5, 10.5, 28.0], "elements": "Si O O Si O O O O O O O O O O Si O O O O Si O Si O Si O O O Si O O Si O Si Si O O O O O Si O O Si Si Si Si Si O O O O O O Si Si O O O Si Si Si Si O O O O O O Si Si O O O O O Hf O O Hf Hf O O O Hf Hf O Hf O Hf O O Hf O O O O O O O O O O Hf Hf O Hf O Hf Hf Hf O O Hf O O O O O O O O Hf O O O O O O Hf O O Hf O Hf Hf O Hf O Hf Hf Hf O O O O O Sc Sc Ga O Sc O O Ga Sc Ga Ga O O O O O O O", "tags": "01100000110010110111111101010010011001101110101111100110110000110000011012222112121222122211122222122121112111112111221112112121122211112221212211111111111111111111", "positions_angstrom": [[5.218, 5.362, 7.779], [1.187, 5.89, 11.301], [8.338, 3.831, 9.17], [4.324, 3.213, 5.89], [1.137, 1.319, 5.706], [6.629, 0.207, 5.908], [0.399, 10.289, 7.86], [4.559, 6.758, 7.22], [0.444, 4.586, 9.143], [0.494, 1.771, 12.904], [2.836, 3.386, 5.248], [2.194, 7.564, 6.436], [0.919, 8.047, 9.589], [7.838, 1.337, 8.026], [1.03, 3.094, 9.009], [9.357, 6.33, 9.813], [4.456, 1.588, 6.019], [9.165, 9.299, 9.67], [6.277, 6.165, 11.464], [9.778, 0.792, 13.318], [5.406, 5.468, 9.316], [4.536, 9.67, 9.252], [3.893, 10.366, 10.564], [5.594, 9.7, 15.604], [0.028, 6.51, 5.287], [9.32, 10.403, 12.046], [10.154, 7.907, 7.441], [0.198, 6.94, 10.526], [5.563, 3.87, 5.014], [4.366, 4.037, 7.313], [1.958, 2.346, 13.218], [4.326, 9.26, 6.067], [7.028, 4.199, 5.716], [9.407, 4.993, 8.883], [10.126, 7.911, 11.755], [3.38, 8.829, 8.432], [7.637, 2.713, 5.924], [5.628, 8.535, 9.82], [3.082, 1.701, 12.301], [1.472, 2.885, 5.984], [3.696, 5.256, 11.178], [7.582, 8.415, 11.586], [6.096, 7.89, 11.234], [0.607, 7.782, 6.118], [2.247, 4.585, 11.268], [0.201, 0.11, 6.239], [9.004, 9.067, 11.273], [5.741, 3.516, 11.142], [8.494, 1.671, 13.817], [6.672, 2.866, 16.103], [3.028, 9.857, 13.182], [1.792, 2.91, 7.576], [9.182, 0.542, 5.927], [5.258, 4.957, 10.817], [8.557, 2.18, 9.277], [9.522, 5.233, 7.337], [5.46, 0.692, 12.515], [2.075, 3.302, 10.27], [10.381, 8.952, 8.673], [7.81, 1.194, 6.424], [5.103, 0.162, 6.46], [3.623, 8.076, 7.006], [10.245, 2.1, 9.178], [7.958, 1.736, 10.672], [5.194, 0.178, 8.068], [0.514, 9.245, 5.403], [6.644, 5.122, 7.011], [0.252, 3.848, 5.511], [9.777, 5.136, 5.75], [3.937, 0.29, 12.188], [2.018, 3.988, 12.788], [8.309, 4.967, 5.028], [10.44, 2.082, 18.658], [5.964, 8.634, 21.028], [5.966, 5.915, 20.844], [2.468, 7.169, 22.426], [2.467, 5.916, 20.844], [7.769, 9.787, 19.288], [9.549, 4.025, 18.281], [5.962, 1.914, 22.417], [9.778, 7.567, 14.979], [4.212, 0.621, 22.782], [4.691, 0.535, 15.468], [7.713, 9.752, 21.314], [0.715, 4.507, 21.332], [2.462, 3.389, 21.035], [1.842, 1.651, 18.964], [7.711, 3.061, 22.852], [9.461, 1.914, 22.42], [9.464, 3.392, 21.039], [7.548, 1.684, 18.555], [3.628, 1.946, 16.422], [4.934, 1.837, 18.038], [7.713, 8.316, 22.848], [2.458, 0.665, 20.831], [9.468, 5.92, 20.85], [9.461, 0.667, 20.831], [2.466, 8.636, 21.028], [8.809, 0.641, 16.506], [0.712, 3.06, 22.853], [5.962, 0.663, 20.83], [7.769, 4.356, 19.178], [4.214, 4.504, 21.324], [2.494, 8.916, 18.245], [0.795, 4.583, 19.266], [5.674, 6.382, 18.738], [4.216, 8.317, 22.847], [2.548, 5.431, 18.62], [8.86, 9.311, 15.571], [9.228, 0.425, 18.479], [4.158, 3.781, 15.85], [4.391, 4.732, 19.228], [5.965, 7.168, 22.427], [6.834, 3.806, 13.538], [1.212, 7.312, 18.531], [4.147, 9.85, 19.24], [7.711, 0.619, 22.787], [4.218, 5.872, 22.799], [6.076, 5.302, 17.182], [9.48, 8.846, 17.476], [5.058, 8.175, 12.399], [4.215, 9.752, 21.31], [6.854, 6.408, 14.346], [2.466, 0.545, 17.473], [7.715, 5.873, 22.804], [2.356, 5.697, 16.674], [9.465, 8.638, 21.036], [9.688, 5.988, 17.635], [9.345, 7.426, 18.93], [5.965, 3.388, 21.032], [0.722, 5.873, 22.807], [2.461, 1.914, 22.419], [3.857, 7.247, 18.483], [5.966, 0.251, 18.704], [2.663, 4.826, 14.898], [9.323, 3.441, 16.491], [0.716, 9.754, 21.312], [0.71, 0.619, 22.787], [9.467, 7.171, 22.432], [10.576, 6.455, 13.558], [7.714, 4.506, 21.329], [2.032, 8.628, 16.304], [4.212, 3.062, 22.848], [0.719, 8.317, 22.846], [4.321, 5.638, 14.153], [0.787, 10.019, 19.187], [6.345, 3.314, 18.035], [0.707, 6.892, 16.425], [2.766, 8.705, 14.554], [9.207, 5.456, 12.57], [5.924, 4.593, 15.236], [2.266, 2.549, 14.795], [1.998, 7.103, 14.056], [5.263, 7.196, 13.912], [6.761, 2.159, 12.224], [7.491, 5.386, 12.937], [8.307, 2.238, 15.602], [4.605, 8.437, 15.137], [2.56, 3.15, 17.949], [5.976, 9.498, 17.166], [7.463, 7.212, 18.966], [7.019, 9.512, 14.836], [0.6, 5.185, 14.928], [10.208, 10.214, 14.432]]}, "run_times": ["melt and quench of 2 cells with the learned potential PET-MAD, 64 runs (164 atoms): 2,582 to 6,351 s each on 4 vCPUs (AMD EPYC, Intel Xeon).", "r²SCAN relaxation, 127 runs (164 atoms): 113 to 1,102 s each on 16 vCPUs (AMD EPYC, Intel Xeon).", "HSE06 single point, 4 runs (164 atoms): 692 to 893 s each on 16 vCPUs (AMD EPYC, Intel Xeon)."]}